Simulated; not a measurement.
{"formula": "CaMg4Pd5", "space_group": "P4/mmm", "property": "electric field gradients and quadrupole couplings", "method": {"name": "r²SCAN", "program": "our DFT code", "known_error": "In our tests on 74 crystals, 83 quadrupole couplings of various elements lay typically 10% from the measured ones, and within 25% four times in five, though small ones can be far off."}, "notes": ["The gradients are for atoms at rest. Vzz is the tensor's principal value of largest size. A coupling is the size of eQVzz/h, for the isotope's tabulated quadrupole moment Q (Stone, IAEA, INDC(NDS)-0833, 2021). A site's number counts its element's sites in the structure's order."], "caution": "Some of these results are doubtful; see the notes after them.", "values": {"sites": {"Ca": {"Vzz_1e21_V_per_m2": -3.83, "asymmetry": 0.0, "isotope": "43Ca", "quadrupole_coupling_size_MHz": 3.78, "highest_NQR_line_MHz": 0.81}, "Mg1": {"Vzz_1e21_V_per_m2": -0.24, "asymmetry": 0.0, "Vzz_axis": "along c", "isotope": "25Mg", "quadrupole_coupling_size_MHz": 1.14, "highest_NQR_line_MHz": 0.342}, "Mg2": {"Vzz_1e21_V_per_m2": -0.03}, "Pd1": {"Vzz_1e21_V_per_m2": -0.57, "asymmetry": 0.0, "isotope": "105Pd", "quadrupole_coupling_size_MHz": 9.12, "highest_NQR_line_MHz": 2.74}, "Pd2": {"Vzz_1e21_V_per_m2": 3.2, "asymmetry": 0.0, "isotope": "105Pd", "quadrupole_coupling_size_MHz": 51.0, "highest_NQR_line_MHz": 15.3}, "Pd3": {"Vzz_1e21_V_per_m2": null}}}, "structure": {"cell": {"a": 3.172, "c": 16.667}, "sites": [["Ca", "1a", 0, 0, 0], ["Mg", "2g", 0, 0, 0.2151], ["Mg", "2g", 0, 0, 0.4054], ["Pd", "1d", 0.5, 0.5, 0.5], ["Pd", "2h", 0.5, 0.5, 0.1231], ["Pd", "2h", 0.5, 0.5, 0.312]], "relaxed_in": "r²SCAN", "starting_structure": "a calculated one from the Alexandria database"}, "ground_state": {"method": "r²SCAN", "program": "our DFT code", "energy_above_hull_meV_per_atom": 26, "magnetic_order": "none"}, "notes_on_the_results": {"notes": ["In 10²¹ V/m², Vzz comes out as −0.25 (asymmetry 0.00) at Pd3. That isn't given as a value, since it changes much with the k-points.", "The gradient at Pd1 and Pd2 is what is left of large parts that cancel. In our repeats of gradients over 0.3 × 10²¹ V/m² that passed our other checks, our DFT code's and VASP's sizes differed by over a quarter at 3 of 36 sites of Pd and 12 of 55 of Pt.", "At Ca, Pd1 and Pd2, a coarser mesh of k-points may change the gradient by up to a quarter, or by 0.04 × 10²¹ V/m² where it is small.", "At Mg2 the asymmetry comes out as 0.00, with Vzz along c, and 25Mg's coupling and highest NQR line as 0.162 and 0.048 MHz. Only Vzz is given as a value, and it shows only that the gradient is near zero, since in a metal so small a one may be mostly the k-mesh's noise."]}, "run_times": {"this_property": ["Our DFT code, r²SCAN single point with electric field gradients, 2 runs (10 atoms): 8 s (1,176 k-points) and 13 s (2,352 k-points) on 16 vCPUs (AMD EPYC)."]}}